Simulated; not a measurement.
{"formula": "Rb2HgV2O7", "space_group": "R-3m", "property": "band gap", "method": {"name": "HSE06, without phonons or spin–orbit coupling, but for the values that name the coupling", "program": "dft"}, "notes": ["The change that spin–orbit coupling makes to the gap is from HSE06 made self-consistent with it.", "Coordinates of k are in the reciprocal axes of the conventional cell."], "structure": {"cell": {"a": 6.07, "c": 22.208}, "sites": [["Rb", "6c", 0, 0, 0.2645], ["Hg", "3a", 0, 0, 0], ["V", "6c", 0, 0, 0.4196], ["O", "3b", 0, 0, 0.5], ["O", "18h", 0.1507, 0.8493, 0.6062]], "relaxed_in": "r²SCAN", "starting_structure": "a calculated one from the Alexandria database"}, "values": {"band_gap_eV": 4.55, "gap_type": "indirect", "valence_top_at": "zone-boundary point k = (0, 0, 1.5)", "conduction_bottom_at": "Γ", "least_direct_gap_eV": 4.69, "least_direct_gap_at": "Γ", "band_gap_with_spin_orbit_eV": 4.53, "least_direct_gap_with_spin_orbit_eV": 4.62}, "ground_state": {"method": "r²SCAN", "program": "dft", "energy_above_hull_meV_per_atom": 57, "band_gap_eV": 3.45, "band_gap_with_spin_orbit_eV": 3.41, "magnetic_order": "none"}, "notes_on_the_results": {"on_the_method": {"known_error": "In our tests on 35 oxides of early transition metals to which it gave over 4 eV, HSE06's gap was always wider than the measured one, mostly an edge of absorption, by 1.0 eV on average."}}, "run_times": {"this_property": ["HSE06 single point with band energies, 2 runs (12 atoms, 25 k-points): 10 s (bands at 1 k-point) and 16 s (bands at 3 k-points) on 16 vCPUs (Intel Xeon).", "HSE06+SOC single point with band energies (12 atoms, 25 k-points, bands at 1 k-point): 86 s on 16 vCPUs (Intel Xeon).", "Together these used 30 vCPU-minutes."]}}